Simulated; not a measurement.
{"formula": "CdZn2S3", "space_group": "Cc", "property": "surface energy and band edges", "of": {"face": "(3 3 -1)", "terminations": ["CdZn2S3, with CdZn2S3 at 1.96 Å beneath it as cut", "CdZn2S3, with CdZn2S3 at 1.96 Å beneath it as cut"]}, "method": {"name": "r²SCAN on a slab, with HSE06 for the band edges that are marked so", "program": "dft", "known_error": "In our tests on ten faces, ionisation energies were on average 0.4 eV off in HSE06 and 0.8 in r²SCAN, and up to 1.1 and 1.7 too low (MgO), and seven faces' affinities 0.3 and 0.4 eV off on average, and up to 0.9 and 1.2; the surface energy is untested."}, "notes": ["The cut breaks 6.1 Zn–S (2.33 to 2.36 Å) and 3.1 Cd–S (2.53 Å) bonds per nm², for the two new faces together.", "The slab's two sides end in the same planes, but their atoms may lie differently, so its energy and stress are their means, and any pair of numbers has one for each.", "The slab is bare and stoichiometric. A learned potential (PET-OMat) chose its cut and starting positions, from which r²SCAN relaxed it, with its middle held. A reconstruction may have been missed.", "The remaining notes are on the crystal's structure and ground state.", "The gap in r²SCAN is typically 20 to 30% too narrow, by our tests."], "structure": {"cell": {"a": 6.787, "b": 11.804, "c": 6.76, "beta": 109.08}, "sites": [["Cd", "4a", 0, 0.0869, 0], ["Zn", "4a", 0.0004, 0.417, 0.0028], ["Zn", "4a", 0.0017, 0.2547, 0.5038], ["S", "4a", 0.1053, 0.4185, 0.3696], ["S", "4a", 0.1357, 0.2625, 0.8717], ["S", "4a", 0.1386, 0.0947, 0.3946]], "relaxed_in": "r²SCAN", "starting_structure": "a calculated one from the Alexandria database", "slab": {"atoms": 108, "thickness_A": 17.7, "surface_cell": {"a": 6.81, "b": 19.17, "gamma": 90.2}}}, "values": {"mean_surface_energy_J_per_m2": 0.51, "ionisation_energy_eV": [6.32, 6.3], "electron_affinity_eV": [4.13, 4.12], "ionisation_energy_hse06_eV": [6.73, 6.72], "electron_affinity_hse06_eV": [3.91, 3.9], "mean_tensile_surface_stress_averaged_over_directions_N_per_m": 0.2, "outer_atoms_move_out_from_slab_middle_A": [{"S": 0.13, "Zn": -0.46, "Cd": -0.38}, {"S": 0.13, "Zn": -0.46, "Cd": -0.39}]}, "ground_state": {"method": "r²SCAN", "program": "dft", "energy_above_hull_meV_per_atom": 10, "magnetic_order": "none"}, "run_times": {"this_property": ["The learned potential PET-OMat, first guess at the structure, which DFT may not use (12 atoms): 11 s on 4 vCPUs (Intel Xeon).", "The learned potential PET-OMat, screening and relaxations of candidate slabs, 3 runs (at most 128 atoms): from 30 s (1 face) to 3.9 min (14 faces) on 16 vCPUs, summing to 5.4 min.", "r²SCAN relaxation in a fixed cell, 2 runs (cell with vacuum): 31 s (24 atoms, 9 k-points, 3 steps) and 2.6 min (72 atoms, 4 k-points, 4 steps) on 4 vCPUs (Intel Xeon 6975P-C).", "r²SCAN single point, 5 runs: from 16 s (12 atoms, 45 k-points) to 2.7 min (72 atoms, 4 k-points, cell with vacuum) on 4 vCPUs (Intel Xeon), summing to 4.4 min.", "r²SCAN relaxation in a fixed cell, 4 runs (cell with vacuum): from 23 s (36 atoms, 9 k-points, 5 steps) to 89 s (108 atoms, 4 k-points, 5 steps) on 16 vCPUs (AMD EPYC), summing to 3.8 min.", "r²SCAN single point, 2 runs (cell with vacuum): 18 s (24 atoms, 4 k-points) and 40 s (36 atoms, 9 k-points) on 4 vCPUs (AMD EPYC).", "r²SCAN single point, 7 runs (cell with vacuum): from 18 s (72 atoms, 2 k-points) to 90 s (108 atoms, 6 k-points) on 16 vCPUs, summing to 6.2 min.", "r²SCAN single point with band energies, 3 runs (cell with vacuum): from 38 s (36 atoms, 9 k-points, bands at 20 k-points) to 3.0 min (108 atoms, 4 k-points, bands at 12 k-points) on 16 vCPUs (AMD EPYC), summing to 6.5 min.", "r²SCAN single point with band energies, 2 runs (12 atoms, bands at 1 k-point): 8 s (3×3×3 k-mesh) and 10 s (36 k-points) on 4 vCPUs (AMD EPYC).", "HSE06 single point, 4 runs: from 14 s (12 atoms, 36 k-points) to 3.5 min (72 atoms, 4 k-points, cell with vacuum) on 16 vCPUs (AMD EPYC), summing to 5.7 min.", "Together these used 8.0 vCPU-hours.", "These runs were for 3 cuts of its faces together."]}}